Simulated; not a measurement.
{"material": "Al(001) on TiB(210) (FeB structure)", "family": "metal films on ceramics with which they would react", "design": {"metal": "Al(001)", "substrate": "TiB(210)"}, "interface": "Al(001) on TiB(210) (FeB structure)", "metal_structure": "fcc", "model": "A clean film on a clean face, at 0 K. It is strained to a common cell with at least six of its atoms to a layer, and never to a smaller one or a multiple of that, even where the two lattices match, so it usually meets the face at many different sites. The work of adhesion is the work to part them, or twice the metal's surface energy if that is less. The contact angle follows from it by the Young–Dupré equation.", "method": "r²SCAN+rVV10 with PAW at 450 eV, in the DFT code. The learned potential PET-MAD searched for the face's reconstruction and the film's placing, and DFT relaxed the lowest that it found, with the ceramic's lower half held and the film's outer layers rigid. There is no dipole correction. Each material's crystal and surface energy, and an insulator's band edges, were calculated once beforehand, and aren't among this design's timed runs.", "check_against_measurements": {"summary": "This method failed its check. On 45 pairs that would react, changes in the work of adhesion were 1.3 J/m² from those of liquid drops, mostly read at second hand, where 0.45 was allowed and predicting none gives 0.94. Under half of the large changes had the right sign. The drops' works were divided by 0.78, for temperature. A real drop lies on the products of its reaction, while this film lies on the unreacted crystal. The angle was not scored, and the height and any barrier are unchecked.", "properties": {}}, "caution": "Some of these results are doubtful; see the notes after them.", "work_of_adhesion_J_per_m2": 2.39, "work_to_part_J_per_m2": 3.18, "work_to_part_before_sides_relax_J_per_m2": 3.75, "work_to_part_by_PET_MAD_J_per_m2": 3.1, "given_back_as_sides_relax_J_per_m2": {"film": 0.52, "ceramic": 0.06}, "contact_angle_degrees": 0, "metal_surface_energy_J_per_m2": 1.2, "ceramic_surface_energy_mean_of_both_faces_J_per_m2": 3.15, "first_layer_above_highest_ceramic_atom_angstrom": 1.69, "first_layer_to_nearest_ceramic_atom": {"Al–B": {"least_angstrom": 2.17, "mean_angstrom": 2.36, "film_atoms": 10, "film_atoms_near_the_least": 9, "near_means_within_angstrom": 0.35}, "Al–Ti": {"least_angstrom": 2.65, "mean_angstrom": 2.75, "film_atoms": 10, "film_atoms_near_the_least": 10, "near_means_within_angstrom": 0.35}}, "in_the_top_angstrom_of_a_cell_of_the_bare_face": "4 B and 4 Ti", "area_angstrom2": 78.4, "film_principal_strains": [0.0201, -0.0345], "angle_as_laid_between_film_shortest_in_plane_bond_and_face_shortest_repeat_degrees": 17.5, "k_mesh": [3, 3, 1], "crystals": ["TiB is indexed in Pnma, with a = 6.091 Å, b = 3.044 Å, c = 4.550 Å, as DFT relaxed it. It started from the Crystallography Open Database's entry 9008946, which PET-MAD relaxed first."], "structure_relaxed_by_PET_MAD": {"cell_angstrom": [[-8.612, 0.0, 0.0], [0.0, -9.1, 0.0], [0.0, 0.0, 26.252]], "elements": ["B", "B", "B", "B", "Ti", "Ti", "Ti", "Ti", "Ti", "Ti", "Ti", "Ti", "B", "B", "B", "B", "B", "B", "B", "B", "Ti", "Ti", "Ti", "Ti", "Ti", "Ti", "Ti", "Ti", "B", "B", "B", "B", "B", "B", "B", "B", "Ti", "Ti", "Ti", "Ti", "Ti", "Ti", "Ti", "Ti", "B", "B", "B", "B", "B", "B", "B", "B", "Ti", "Ti", "Ti", "Ti", "Ti", "Ti", "Ti", "Ti", "B", "B", "B", "B", "Al", "Al", "Al", "Al", "Al", "Al", "Al", "Al", "Al", "Al", "Al", "Al", "Al", "Al", "Al", "Al", "Al", "Al", "Al", "Al", "Al", "Al", "Al", "Al", "Al", "Al", "Al", "Al", "Al", "Al", "Al", "Al", "Al", "Al", "Al", "Al", "Al", "Al", "Al", "Al"], "positions_angstrom": [[-2.519, -2.766, 5.5], [-2.519, -7.316, 5.5], [-6.825, -4.058, 5.5], [-6.825, -8.608, 5.5], [-4.529, -3.98, 5.612], [-4.529, -8.53, 5.612], [-0.222, -2.845, 5.612], [-0.222, -7.394, 5.612], [-1.956, -0.565, 6.034], [-1.956, -5.115, 6.034], [-6.262, -1.71, 6.034], [-6.262, -6.26, 6.034], [-3.867, -1.845, 6.2], [-3.867, -6.395, 6.2], [-8.173, -0.43, 6.2], [-8.173, -4.98, 6.2], [-4.717, -2.724, 7.527], [-4.717, -7.274, 7.527], [-0.411, -4.101, 7.527], [-0.411, -8.651, 7.527], [-6.681, -3.989, 7.739], [-6.681, -8.539, 7.739], [-2.375, -2.836, 7.739], [-2.375, -7.386, 7.739], [-4.078, -0.557, 8.168], [-4.078, -5.107, 8.168], [-8.384, -1.718, 8.168], [-8.384, -6.268, 8.168], [-1.742, -0.454, 8.35], [-1.742, -5.004, 8.35], [-6.048, -1.82, 8.35], [-6.048, -6.37, 8.35], [-6.861, -2.733, 9.694], [-6.862, -7.278, 9.703], [-2.55, -4.102, 9.696], [-2.551, -8.635, 9.711], [-0.212, -4.002, 9.892], [-0.213, -8.541, 9.898], [-4.518, -2.832, 9.875], [-4.518, -7.372, 9.889], [-6.228, -0.563, 10.287], [-6.223, -5.117, 10.299], [-1.921, -1.705, 10.303], [-1.917, -6.266, 10.347], [-3.88, -0.45, 10.511], [-3.879, -5.024, 10.519], [-8.191, -1.811, 10.513], [-8.199, -6.36, 10.537], [-4.718, -4.098, 11.802], [-4.743, -8.657, 11.801], [-0.416, -2.713, 11.809], [-0.414, -7.285, 11.86], [-2.386, -3.967, 12.009], [-2.412, -8.57, 12.118], [-6.688, -2.852, 12.016], [-6.682, -7.366, 12.044], [-8.378, -0.556, 12.495], [-8.372, -5.098, 12.527], [-4.111, -1.716, 12.413], [-4.082, -6.264, 12.524], [-1.752, -1.763, 12.553], [-1.735, -6.348, 12.667], [-6.073, -0.523, 12.531], [-6.031, -5.033, 12.555], [-11.313, -7.482, 14.728], [-8.711, -7.282, 14.052], [-6.284, -6.048, 14.467], [-13.163, -3.937, 14.021], [-10.954, -10.241, 14.546], [-8.326, -9.573, 15.196], [-4.946, -8.473, 14.018], [-10.58, -4.95, 14.411], [-8.827, -11.956, 13.987], [-14.72, -10.845, 14.397], [-13.44, -6.901, 16.674], [-10.841, -5.882, 16.841], [-8.33, -4.934, 15.947], [-5.799, -4.218, 16.597], [-12.734, -9.576, 16.552], [-10.145, -8.653, 16.846], [-7.504, -7.562, 16.733], [-11.898, -12.267, 16.537], [-9.304, -11.523, 16.737], [-6.628, -10.553, 16.926], [-11.794, -7.752, 18.758], [-9.21, -6.842, 18.758], [-6.626, -5.932, 18.758], [-12.655, -5.022, 18.758], [-10.933, -10.482, 18.758], [-8.349, -9.572, 18.758], [-5.765, -8.662, 18.758], [-10.072, -4.112, 18.758], [-7.488, -12.302, 18.758], [-13.516, -11.392, 18.758], [-13.516, -6.842, 20.752], [-10.933, -5.932, 20.752], [-8.349, -5.022, 20.752], [-5.765, -4.112, 20.752], [-12.655, -9.572, 20.752], [-10.072, -8.662, 20.752], [-7.488, -7.752, 20.752], [-11.794, -12.302, 20.752], [-9.21, -11.392, 20.752], [-6.627, -10.482, 20.752]]}, "structure_relaxed_by_DFT": {"cell_angstrom": [[-8.612, 0.0, 0.0], [0.0, -9.1, 0.0], [0.0, 0.0, 26.252]], "elements": ["B", "B", "B", "B", "Ti", "Ti", "Ti", "Ti", "Ti", "Ti", "Ti", "Ti", "B", "B", "B", "B", "B", "B", "B", "B", "Ti", "Ti", "Ti", "Ti", "Ti", "Ti", "Ti", "Ti", "B", "B", "B", "B", "B", "B", "B", "B", "Ti", "Ti", "Ti", "Ti", "Ti", "Ti", "Ti", "Ti", "B", "B", "B", "B", "B", "B", "B", "B", "Ti", "Ti", "Ti", "Ti", "Ti", "Ti", "Ti", "Ti", "B", "B", "B", "B", "Al", "Al", "Al", "Al", "Al", "Al", "Al", "Al", "Al", "Al", "Al", "Al", "Al", "Al", "Al", "Al", "Al", "Al", "Al", "Al", "Al", "Al", "Al", "Al", "Al", "Al", "Al", "Al", "Al", "Al", "Al", "Al", "Al", "Al", "Al", "Al", "Al", "Al", "Al", "Al"], "positions_angstrom": [[-2.519, -2.766, 5.5], [-2.519, -7.316, 5.5], [-6.825, -4.058, 5.5], [-6.825, -8.608, 5.5], [-4.529, -3.98, 5.612], [-4.529, -8.53, 5.612], [-0.222, -2.845, 5.612], [-0.222, -7.394, 5.612], [-1.956, -0.565, 6.034], [-1.956, -5.115, 6.034], [-6.262, -1.71, 6.034], [-6.262, -6.26, 6.034], [-3.867, -1.845, 6.2], [-3.867, -6.395, 6.2], [-8.173, -0.43, 6.2], [-8.173, -4.98, 6.2], [-4.717, -2.724, 7.527], [-4.717, -7.274, 7.527], [-0.411, -4.101, 7.527], [-0.411, -8.651, 7.527], [-6.681, -3.989, 7.739], [-6.681, -8.539, 7.739], [-2.375, -2.836, 7.739], [-2.375, -7.386, 7.739], [-4.078, -0.557, 8.168], [-4.078, -5.107, 8.168], [-8.384, -1.718, 8.168], [-8.384, -6.268, 8.168], [-1.742, -0.454, 8.35], [-1.742, -5.004, 8.35], [-6.048, -1.82, 8.35], [-6.048, -6.37, 8.35], [-6.869, -2.728, 9.691], [-6.871, -7.276, 9.703], [-2.559, -4.105, 9.695], [-2.559, -8.64, 9.71], [-0.229, -3.999, 9.89], [-0.23, -8.542, 9.894], [-4.532, -2.833, 9.877], [-4.532, -7.373, 9.891], [-6.238, -0.556, 10.3], [-6.236, -5.112, 10.316], [-1.932, -1.716, 10.309], [-1.93, -6.269, 10.358], [-3.887, -0.45, 10.506], [-3.886, -5.022, 10.512], [-8.196, -1.814, 10.501], [-8.204, -6.364, 10.528], [-4.715, -4.104, 11.8], [-4.74, -8.661, 11.797], [-0.414, -2.709, 11.802], [-0.419, -7.283, 11.846], [-2.38, -3.973, 12.004], [-2.401, -8.563, 12.086], [-6.682, -2.851, 11.995], [-6.683, -7.373, 12.033], [-8.38, -0.552, 12.469], [-8.375, -5.09, 12.477], [-4.095, -1.723, 12.415], [-4.096, -6.272, 12.507], [-1.755, -1.78, 12.552], [-1.738, -6.346, 12.677], [-6.068, -0.526, 12.532], [-6.037, -5.024, 12.56], [-11.316, -7.456, 14.67], [-8.715, -7.264, 14.044], [-6.335, -6.001, 14.476], [-13.142, -3.957, 14.014], [-10.955, -10.258, 14.542], [-8.308, -9.57, 15.12], [-4.956, -8.457, 14.014], [-10.509, -4.92, 14.435], [-8.797, -11.973, 13.986], [-14.668, -10.869, 14.389], [-13.472, -6.903, 16.612], [-10.906, -5.912, 16.802], [-8.354, -4.938, 16.246], [-5.768, -4.173, 16.572], [-12.722, -9.571, 16.55], [-10.138, -8.645, 16.765], [-7.494, -7.612, 16.689], [-11.85, -12.285, 16.515], [-9.308, -11.445, 16.705], [-6.641, -10.517, 16.873], [-11.807, -7.749, 18.683], [-9.223, -6.839, 18.683], [-6.639, -5.929, 18.683], [-12.668, -5.019, 18.683], [-10.945, -10.479, 18.683], [-8.362, -9.569, 18.683], [-5.778, -8.659, 18.683], [-10.084, -4.109, 18.683], [-7.5, -12.299, 18.683], [-13.529, -11.389, 18.683], [-13.529, -6.839, 20.678], [-10.945, -5.929, 20.678], [-8.362, -5.019, 20.678], [-5.778, -4.109, 20.678], [-12.668, -9.569, 20.678], [-10.084, -8.659, 20.678], [-7.5, -7.749, 20.678], [-11.807, -12.299, 20.678], [-9.223, -11.389, 20.678], [-6.639, -10.479, 20.678]]}, "work_of_adhesion_is_capped": "The calculated work to part is larger than the metal's own work of cohesion, so the work of adhesion is the latter. The work to part is the interface's, and a margin of under about 0.1 J/m² doesn't settle which would break first.", "notes_on_the_results": {"warnings": ["The first layer's atoms have moved sideways against one another by 0.8 Å in rms, so that layer has turned or rearranged under the rest of the film, and the results are for that structure. In PET-MAD this placing takes 3.10 J/m² to part, against a median of 3.06 for all 16.", "By PET-MAD's energies of known phases, these two would react, by 0.20 eV an atom. This is their contact before any new phase has grown."]}, "run_times": ["search of a film's placings with PET-MAD (104 atoms): 155 s on 16 vCPUs (AMD EPYC).", "r²SCAN+rVV10 relaxation of a slab, 5 runs (40 to 104 atoms): 57 to 694 s each on 16 vCPUs (Intel Xeon)."]}